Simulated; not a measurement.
{"formula": "C24H16Cl4Hg2N6", "space_group": "P-1", "property": "relaxed structure and formation energy", "method": {"name": "r²SCAN+rVV10", "program": "dft", "known_error": "On molecular and organic crystals with hydrogen in our tests, none with a Hubbard U, it put 14 formation energies 0.1 eV per atom below their measured enthalpies, and made volumes 5% too small, on average. Its competing phases and elements may have used any of our builds. Put on one zero, their energies agreed within 0.13 meV per atom in nine of ten, but about one magnetic run in fifty ended in another state."}, "notes": ["The values with spin–orbit coupling rest on a further run, with no atom moved. All the others leave it out.", "The hull is built from a list of measured and predicted phases of these elements, in the same method. Most of those were relaxed by a learned potential and then loosely by DFT, which in a few left the potential's cell as it was.", "The formation energy leaves out zero-point energy, which matters with so much hydrogen.", "The cohesive energy is relative to free atoms, and not to free molecules.", "An organic compound can lie far above the hull and still keep, since its bonds change only over high barriers.", "The groups are judged by their atoms' distances, and leave out bonds to metals.", "A label such as C1 counts that element's sites, in the structure's order.", "Our list of phases has no other structure of this formula, so none was compared.", "In a crystal of molecules, the gap in r²SCAN+rVV10 was typically 35 to 45% narrower than by G₀W₀ in our tests."], "caution": "Some of these results are doubtful; see the notes after them.", "values": {"formation_energy_eV_per_atom": -0.046, "energy_above_hull_meV_per_atom": 281, "cohesive_energy_eV_per_atom": 5.01, "band_gap_eV": 2.38, "gap_is_direct": true, "least_direct_gap_eV": 2.38, "density_g_per_cm3": 2.57, "volume_Å3_per_atom": 11.57, "magnetic_order": "none", "formation_energy_with_spin_orbit_eV_per_atom": -0.046, "band_gap_with_spin_orbit_eV": 2.35, "least_direct_gap_with_spin_orbit_eV": 2.35, "covalent_groups_of_non_metals_per_formula_unit": {"C24H16N6": 1}, "dimensions_of_bonding": 0, "is_polar": false, "nearest_neighbours_Å": {"C–H": 1.08, "C–N": 1.33, "Hg–Cl": 2.38}, "neighbours": {"Hg": "3 Cl (1 at 2.38, 1 at 2.41 and 1 at 3.18 Å) and 3 N (1 at 2.58, 1 at 2.60 and 1 at 2.62 Å)", "C1, C2, C3 and C7": "1 N at 1.33 to 1.34 Å and 2 C at 1.39 to 1.48 Å", "C4, C5, C8, C9, C11 and C12": "1 H at 1.08 Å and 2 C at 1.39 Å (C–C–C 118 to 120°)", "C6 and C10": "1 H at 1.09 Å, 1 N at 1.33 Å and 1 C at 1.39 Å (N–C–C 123°)", "N1, N2 and N3": "2 C at 1.33 to 1.34 Å (118 to 122° apart) and 1 Hg at 2.58 to 2.62 Å", "H1, H2, H3, H4, H5, H6, H7 and H8": "1 C at 1.08 to 1.09 Å", "Cl1": "2 Hg at 2.41 and 3.18 Å (98° apart)", "Cl2": "1 Hg at 2.38 Å"}, "shortest_distances_of_other_pairs_Å": {"Hg–C": 3.35}, "lowest_mixture_of_other_formulas": [{"formula": "NH4Cl", "space_group": "P-43m", "share_of_atoms": 0.462, "formation_energy_eV_per_atom": -0.706, "structure_is_from": "the Materials Project"}, {"formula": "C", "share_of_atoms": 0.462}, {"formula": "N2", "space_group": "P4_2/mnm", "share_of_atoms": 0.038, "formation_energy_eV_per_atom": -0.047, "structure_is_from": "the Materials Project"}, {"formula": "Hg", "share_of_atoms": 0.038}], "energy_above_that_mixture_meV_per_atom": 281}, "structure": {"cell": {"a": 6.857, "b": 9.273, "c": 10.656, "alpha": 110.76, "beta": 98.76, "gamma": 101.59}, "sites": [["Hg", "2i", -0.0049, 0.4056, 0.2852], ["C", "2i", 0.1071, 0.0505, 0.1328], ["C", "2i", 0.1493, 0.9285, 0.0247], ["C", "2i", 0.1973, 0.1044, 0.2831], ["C", "2i", 0.2078, 0.9932, 0.3421], ["C", "2i", 0.2803, 1.0494, 0.4845], ["C", "2i", 0.3261, 0.3156, 0.4945], ["C", "2i", 0.3228, 0.8572, 0.0377], ["C", "2i", 0.3454, 0.2138, 0.5617], ["C", "2i", 0.3429, 0.1361, 0.8504], ["C", "2i", 0.4652, 0.6538, 0.9351], ["C", "2i", 0.3583, 0.2803, 0.9572], ["C", "2i", 0.4981, 0.9354, 0.1464], ["N", "2i", 0.0368, 0.8815, 0.8965], ["N", "2i", 0.2497, 0.2627, 0.3584], ["N", "2i", 0.31, 0.7194, 0.9329], ["H", "2i", 0.1604, 0.8654, 0.2788], ["H", "2i", 0.286, 0.9644, 0.5325], ["H", "2i", 0.2074, 0.0767, 0.7652], ["H", "2i", 0.3704, 0.4448, 0.5514], ["H", "2i", 0.2377, 0.3405, 0.9602], ["H", "2i", 0.4121, 0.2637, 0.672], ["H", "2i", 0.4494, 0.5436, 0.8472], ["H", "2i", 0.5156, 0.052, 0.2259], ["Cl", "2i", 0.207, 0.6904, 0.5791], ["Cl", "2i", 0.17, 0.5734, 0.189]], "relaxed_in": "r²SCAN+rVV10", "before_relaxation": {"source": "a measured one from the Crystallography Open Database", "space_group": "P-1", "cell": {"a": 7.205, "b": 9.194, "c": 11.233, "alpha": 111.03, "beta": 97.76, "gamma": 106.37}, "sites": [["Hg", "2i", 0.0156, 0.3927, 0.2947], ["C", "2i", 0.0857, 0.0305, 0.1258], ["C", "2i", 0.1344, 0.9264, 0.0192], ["C", "2i", 0.1584, 0.0649, 0.2675], ["C", "2i", 0.1672, 0.9371, 0.3041], ["C", "2i", 0.2395, 0.9774, 0.4377], ["C", "2i", 0.2775, 0.2596, 0.4836], ["C", "2i", 0.2913, 0.8509, 0.027], ["C", "2i", 0.2988, 0.1426, 0.5264], ["C", "2i", 0.3928, 0.1409, 0.8686], ["C", "2i", 0.4108, 0.6464, 0.9203], ["C", "2i", 0.4182, 0.2854, 0.9757], ["C", "2i", 0.462, 0.9307, 0.1328], ["N", "2i", 0.0419, 0.8949, 0.8954], ["N", "2i", 0.2036, 0.2224, 0.3547], ["N", "2i", 0.2663, 0.7116, 0.9224], ["H", "2i", 0.125, 0.8253, 0.2397], ["H", "2i", 0.2479, 0.894, 0.467], ["H", "2i", 0.2765, 0.0909, 0.7965], ["H", "2i", 0.316, 0.3717, 0.5468], ["H", "2i", 0.3209, 0.3371, 0.9782], ["H", "2i", 0.3547, 0.1746, 0.6176], ["H", "2i", 0.3957, 0.5496, 0.8446], ["H", "2i", 0.4785, 0.032, 0.2044], ["Cl", "2i", 0.2349, 0.6756, 0.5965], ["Cl", "2i", 0.2508, 0.5558, 0.2235]]}}, "measured": ["Measured at 100 K: a = 7.205 Å, b = 9.194 Å, c = 11.233 Å, α = 111.03°, β = 97.76° and γ = 106.37° (Zhang et al., Acta Crystallographica E, 2005; COD 2206801). The relaxed volume is 6.4% smaller. In the measured cell, the relaxed fractional coordinates put the farthest atom 0.77 Å from its measured place."], "notes_on_the_results": {"notes": ["DFT reaches this structure both by itself and after a learned potential has taken the relaxation's first steps. No distortion of lower symmetry was looked for, except any that an order of spins or orbitals brings, so the crystal may be unstable against one.", "The crystal's relaxation moved far from the starting structure.", "Its volume ends 6% smaller than in the measured structure from which it began. The calculation leaves out thermal and zero-point expansion.", "Through its 3 N and 3 Cl, Hg shares an edge with 1 Hg. That count leaves out C.", "The strongest bonds, judged by their lengths, form separate Hg₂C₂₄N₆H₁₆Cl₄ groups, and the shortest contact between those is H–H at 2.46 Å. Between atoms other than H it is C–N at 3.06 Å.", "The formation energy is relative to solid Hg, graphite, N₂ molecules, H₂ molecules and Cl₂ molecules.", "No moments survive from a start with parallel spins.", "The band gap is direct, at the zone-boundary point k = (0.5, 0, 0). The conduction bands are as low at the zone-boundary point k = (0.5, 0, −0.5), to within 0.01 eV. Here k is in the reciprocal axes of the conventional cell."]}, "run_times": {"relaxation_and_ground_state": ["The learned potential PET-MAD, first guess at the structure, which DFT may not use (52 atoms): 39 s on 4 vCPUs (AMD EPYC).", "r²SCAN+rVV10 single point, 3 runs (52 atoms): from 6 s (12 k-points) to 21 s (18 k-points, spin-polarised) on 16 vCPUs (Intel Xeon), summing to 45 s.", "r²SCAN+rVV10 relaxation, 6 runs (52 atoms): from 9 s (24 k-points, 2 steps) to 2.0 min (18 k-points, 20 steps) on 16 vCPUs, summing to 4.4 min.", "r²SCAN+rVV10 single point with band energies, 2 runs (52 atoms, 24 k-points): 32 s (bands at 59 k-points) and 36 s (bands at 77 k-points) on 16 vCPUs (Intel Xeon).", "r²SCAN+rVV10+SOC single point with band energies (52 atoms, 12 k-points, bands at 11 k-points): 42 s on 16 vCPUs (Intel Xeon).", "Together these used 1.9 vCPU-hours."]}}